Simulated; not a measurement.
{"formula": "AgInTe2", "space_group": "I-42d", "property": "point defect", "of": {"defect": "In on Te's site"}, "method": {"name": "HSE06 supercell at one k-point, with the atoms held where r²SCAN+rVV10 left them after a search in PBEsol, and corrected for its size", "program": "VASP 6.6.1, with our DFT code for the band gap and the permittivities, and pydefect 0.10.1 for the correction", "known_error": "This sort of defect wasn't checked systematically, but donors' levels deeper than 0.1 eV were 0.3 eV from measured ones on average, and anion vacancies' 0.5 eV."}, "notes": ["Charges from +3 to −3 were calculated, in a supercell of 48 atoms whose images lie 12.1 Å apart. There, at one mean-value k-point, away from Γ, VASP relaxed 22 defect structures with PBEsol, and then, with r²SCAN+rVV10, the best at each charge that the defect held. A relaxation stops, often at its first step in the second functional, once it is predicted to gain under 4 meV more in the first or 8 meV in the second, and that gain is counted. One that runs out of steps may have up to 50 meV left. The size correction (after Kumagai and Oba) uses a static permittivity of 11.9 to 12.6 by axis.", "Only the nearest neighbours are listed, so longer bonds may be left out.", "The remaining notes are on the crystal's structure and ground state.", "r²SCAN+rVV10 puts Cu's and Ag's filled d levels too high, so such a compound's gap is typically 0.6 to 1.1 eV too narrow, and can close.", "With spin–orbit coupling a gap in r²SCAN+rVV10 is usually too narrow, so it needn't be nearer the real one than the gap without."], "structure": {"cell": {"a": 6.476, "c": 12.758}, "sites": [["Ag", "4a", 0, 0, 0], ["In", "4b", 0, 0, 0.5], ["Te", "8d", 0.2457, 0.25, 0.125]], "relaxed_in": "r²SCAN+rVV10", "starting_structure": "a measured one from the Crystallography Open Database"}, "values": {"host_band_gap_eV": 0.99, "stable_charges": [1, 0, -1], "transition_levels": [{"charges": "+1/0", "above_valence_band_eV": 0.5, "below_conduction_band_eV": 0.49}, {"charges": "0/-1", "above_valence_band_eV": 0.83, "below_conduction_band_eV": 0.16}]}, "ground_state": {"method": "r²SCAN+rVV10", "program": "our DFT code", "energy_above_hull_meV_per_atom": 0, "magnetic_order": "none"}, "notes_on_the_results": {"notes": ["VASP then ran HSE06 on six of the defect's structures and on the perfect cell, with the atoms held. Those are the states that were stable in r²SCAN or might become so, and the hybrid hasn't tested any other charge. The valence-band top is the perfect cell's highest level, moved by r²SCAN's step from its k-point to the true top, and the gap of 1.0 eV is HSE06's by our DFT code. These values leave out spin–orbit coupling, which narrows the ground state's gap by 0.19 eV.", "As the Fermi level rises through the gap, the defect's charge goes from +1 to 0, then −1. (+1/0) lies 0.50 eV above the valence-band top and 0.49 eV below the conduction-band bottom. (0/−1) lies 0.83 eV above the valence-band top and 0.16 eV below the conduction-band bottom.", "Counting from the valence-band top, the study from r²SCAN+rVV10's energies, in the same gap, has (+1/0) at 0.50 eV; (0/−1) at 0.80 eV.", "At a charge of −1, it has 2 Ag at 2.76 to 2.88 Å and 2 In at 2.86 to 2.89 Å, where Te had 2 Ag at 2.77 Å and 2 In at 2.81 Å, and lies 0.8 Å off the site. At a charge of 0, with one unpaired electron, it has 2 Ag at 2.80 to 2.89 Å and 2 In at 2.85 Å, where Te had 2 Ag at 2.77 Å and 2 In at 2.81 Å, and lies 0.5 Å off the site. At a charge of +1, it has 2 In at 2.85 to 2.88 Å and 2 Ag at 2.92 Å, where Te had 2 Ag at 2.77 Å and 2 In at 2.81 Å, and lies 0.3 Å off the site."]}, "run_times": {"this_property": ["Our DFT code, r²SCAN single point, 2 runs (8 atoms): 7 s (32 k-points) and 9 s (147 k-points) on 4 vCPUs (Intel Xeon 6975P-C).", "Our DFT code, r²SCAN single point with band energies, 3 runs (8 atoms): from 8 s (5×5×5 k-mesh, bands at 3 k-points) to 17 s (5×5×5 k-mesh, bands at 61 k-points) on 4 vCPUs, summing to 37 s.", "Our DFT code, HSE06 single point, 2 runs (8 atoms, 75 k-points): 43 to 45 s each on 16 vCPUs (AMD EPYC).", "Our DFT code, r²SCAN DFPT Γ-point phonons, permittivity and Born charges with their ground state (8 atoms, 147 k-points, 147-point k-mesh for the density and further k-points of its own for the field's response): 68 s on 16 vCPUs (AMD EPYC).", "pydefect, finite-size charge corrections, 32 runs: 2 to 4 s each on 4 vCPUs, summing to 81 s.", "Its runs, timed or not, include those on the perfect crystal, and the semilocal search for the defect's structures."]}}